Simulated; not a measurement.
{"formula": "LaNiPt", "space_group": "P-6m2", "property": "Bader charges", "method": {"name": "r²SCAN, with Bader's analysis of the density", "program": "our DFT code", "known_error": "In our tests on over 100 crystals, our DFT code's and VASP's mean charges of an element differed by 0.01 e in the median, and by about 0.3 e at most, in perchlorates, where our DFT code's match a calculation with all the electrons."}, "notes": ["A Bader charge is not an oxidation state: in a salt it's usually smaller, and in an alloy it also counts how the atoms share the space.", "Our own script averages the atoms' charges, and gives any maximum of the density on a bond between two like atoms of a non-metal or metalloid to those atoms.", "Electrons between the atoms, as in an electride, count as an atom's unless the density has a maximum there.", "The values leave out spin–orbit coupling.", "The remaining notes are on the crystal's structure and ground state.", "r²SCAN can give a metal moments that are too large, or that the real one lacks, and can choose the wrong order."], "values": {"mean_charges_e": {"La": 1.62, "Ni": -0.31, "Pt": -1.31}, "mean_basin_volumes_Å3": {"La": 21.1, "Ni": 16.6, "Pt": 25.7}}, "structure": {"cell": {"a": 4.238, "c": 4.077}, "sites": [["La", "1a", 0, 0, 0], ["Ni", "1d", "1/3", "2/3", 0.5], ["Pt", "1f", "2/3", "1/3", 0.5]], "relaxed_in": "r²SCAN", "starting_structure": "a calculated one from the Alexandria database"}, "ground_state": {"method": "r²SCAN", "program": "our DFT code", "energy_above_hull_meV_per_atom": 68, "magnetic_order": "antiferromagnetic"}, "notes_on_the_results": {"notes": ["The remaining notes are on the crystal's structure and ground state.", "Spin–orbit coupling takes the ground state's density of states at the Fermi level from 0.47 to 0.58 per eV per atom."]}, "run_times": {"this_property": ["Our DFT code, r²SCAN single point with Bader charges (6 atoms, 2,048 k-points, spin-polarised): 31 s on 16 vCPUs (AMD EPYC)."]}}